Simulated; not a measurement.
{"formula": "C30H24N10O2", "space_group": "P-1", "property": "band gap", "method": {"name": "HSE06, without phonons or spin–orbit coupling, but for the values that name the coupling", "program": "dft", "known_error": ""}, "notes": ["Coordinates of k are in the reciprocal axes of the conventional cell."], "structure": {"cell": {"a": 7.059, "b": 7.511, "c": 12.942, "alpha": 104.75, "beta": 93.39, "gamma": 108.31}, "sites": [["C", "2i", 0.0179, 0.4038, 0.0765], ["C", "2i", 0.1234, 0.8965, 0.2723], ["C", "2i", 0.1634, 0.5657, 0.9462], ["C", "2i", 0.1795, 0.4678, 0.0228], ["C", "2i", 0.1979, 0.9545, 0.1847], ["C", "2i", 0.1934, 0.2142, 0.3739], ["C", "2i", 0.1921, 0.3514, 0.4757], ["C", "2i", 0.236, 0.6052, 0.6032], ["C", "2i", 0.2724, 0.1529, 0.194], ["C", "2i", 0.2699, 0.2854, 0.29], ["C", "2i", 0.2934, 0.812, 0.663], ["C", "2i", 0.3173, 0.0467, 0.8212], ["C", "2i", 0.362, 0.9536, 0.6094], ["C", "2i", 0.3837, 0.1976, 0.7739], ["C", "2i", 0.4104, 0.1491, 0.6661], ["H", "2i", 0.0301, 0.3285, 0.1364], ["H", "2i", 0.0301, 0.1634, 0.5666], ["H", "2i", 0.0627, 0.7421, 0.2671], ["H", "2i", 0.1969, 0.8449, 0.1118], ["H", "2i", 0.2915, 0.6991, 0.846], ["H", "2i", 0.3204, 0.4441, 0.0405], ["H", "2i", 0.3338, 0.2044, 0.1279], ["H", "2i", 0.299, 0.0784, 0.906], ["H", "2i", 0.3239, 0.4417, 0.3013], ["H", "2i", 0.3727, 0.9068, 0.5244], ["H", "2i", 0.4107, 0.3477, 0.82], ["H", "2i", 0.4659, 0.2609, 0.6255], ["O", "2i", 0.3265, 0.6327, 0.8982], ["N", "2i", 0.1081, 0.3003, 0.5595], ["N", "2i", 0.1199, 0.0221, 0.3656], ["N", "2i", 0.1351, 0.4604, 0.642], ["N", "2i", 0.2743, 0.5449, 0.5011], ["N", "2i", 0.2745, 0.8581, 0.7682]], "relaxed_in": "r²SCAN+rVV10", "starting_structure": "a measured one from the Crystallography Open Database"}, "values": {"band_gap_eV": 2.96, "gap_type": "indirect, but nearly direct", "valence_top_at": "zone-boundary point k = (0.5, −0.5, 0)", "conduction_bottom_at": "Γ", "least_direct_gap_eV": 2.98, "least_direct_gap_at": "Γ", "band_gap_with_spin_orbit_eV": 2.96}, "ground_state": {"method": "r²SCAN+rVV10", "program": "dft", "energy_above_hull_meV_per_atom": 218, "band_gap_eV": 2.09, "magnetic_order": "none"}, "notes_on_the_results": {"notes": ["Spin–orbit coupling doesn't change the gap in r²SCAN on this structure, and so is taken not to change HSE06's.", "The remaining notes are on the crystal's structure and ground state.", "Its volume ends 7% smaller than in the measured structure from which it began. The calculation leaves out thermal and zero-point expansion."]}, "run_times": {"this_property": ["HSE06 single point with band energies (66 atoms, 18 k-points, bands at 6 k-points): 84 s on 32 vCPUs (Intel Xeon).", "r²SCAN single point, 2 runs (66 atoms): 19 s (18 k-points) and 34 s (80 k-points) on 16 vCPUs (Intel Xeon).", "r²SCAN single point with band energies, 2 runs (66 atoms, 18 k-points): 18 s (bands at 95 k-points) and 22 s (bands at 29 k-points) on 16 vCPUs.", "r²SCAN+SOC single point with band energies (66 atoms, 18 k-points, with a search for the band edges over many further k-points): 45 s on 16 vCPUs (Intel Xeon).", "Together these used 82 vCPU-minutes.", "Of these, the runs added for a study of the band edges with spin–orbit coupling (methods run: r²SCAN, r²SCAN+SOC) used 37 vCPU-minutes.", "A calculation may also rest on runs that weren't added for it."]}}